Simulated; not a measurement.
{"formula": "VIrSi", "space_group": "Pnma", "property": "magnetic ground state among collinear orders", "method": {"name": "r²SCAN", "program": "dft", "known_error": "On metals of V to Ni other than oxides and halides in our tests, it told rightly whether a magnet has a net moment or is an antiferromagnet in 82 of 96, made strong magnets' net moments 14% too large on average, and gave moments to 13 of 22 that have no magnetic order. Its competing phases and elements may have used any of our builds. Put on one zero, their energies agreed within 0.13 meV per atom in nine of ten, but about one magnetic run in fifty ended in another state."}, "notes": ["The moments are spins alone, and a site's is that within a sphere whose radius is about 0.4 of its atom's shortest bond.", "The values with spin–orbit coupling rest on a further run, with no atom moved and the spins started along c. All the others leave it out.", "Plain r²SCAN's moments in the antiferromagnetic metals that we tested were about right where the measured ones are large, but 1 to 2 μB too high where those are about 2 μB or less. Plain r²SCAN also gives moments, small or large, to many metals that have no magnetic order.", "r²SCAN's large moments on V made several metals' volumes over 5% too large in our tests."], "caution": "Some of these results are doubtful; see the notes after them.", "structure": {"cell": {"a": 6.127, "b": 3.899, "c": 7.054}, "sites": [["V", "4c", 0.0242, 0.25, 0.177], ["Ir", "4c", 0.1592, 0.25, 0.5554], ["Si", "4c", 0.2732, 0.25, 0.8729]], "relaxed_in": "r²SCAN", "starting_structure": "a calculated one from the Open Quantum Materials Database"}, "values": {"magnetic_order": "antiferromagnetic", "kind_of_order_is_decided_in_this_method": true, "net_moment_μB_per_formula_unit": 0.0, "site_moments_μB": {"V": [1.8, -1.8], "Ir": [0.05, -0.05]}, "with_spin_orbit": {"sizes_of_spin_moments_μB": {"V": 1.79}}, "without_it_on_the_same_k_points": {"sizes_of_spin_moments_μB": {"V": 1.8}}, "list_of_orders": [{"order": "the ground state's order (spins opposed in half of the V–V pairs at 3.21 Å, none at 3.89 Å and none at 4.98 Å)", "energy_meV_per_magnetic_atom": -106}, {"order": "spins opposed in 1/4 of the V–V pairs at 3.21 Å, none at 3.89 Å and all at 4.98 Å", "energy_meV_per_magnetic_atom": -64}, {"order": "spins opposed in half of the V–V pairs at 3.21 Å, none at 3.89 Å and all at 4.98 Å", "energy_meV_per_magnetic_atom": -52}, {"order": "spins opposed in 1/4 of the V–V pairs at 3.21 Å, all at 3.89 Å and half at 4.98 Å", "energy_meV_per_magnetic_atom": -32}, {"order": "parallel spins", "energy_meV_per_magnetic_atom": 0}, {"order": "spins opposed in all of the V–V pairs at 3.21 Å, none at 3.89 Å and all at 4.98 Å", "energy_meV_per_magnetic_atom": 61}]}, "ground_state": {"method": "r²SCAN", "program": "dft", "energy_above_hull_meV_per_atom": 0}, "notes_on_the_results": {"notes": ["By their coarse meshes of k-points, the list's energies can be several meV off.", "Spins are parallel out to 3.18 Å, and opposed in all of the V–V pairs at 3.23 Å and in none at 3.90 Å. The spins form alternating (100) layers, 3.1 Å apart.", "This is the lowest state found from 15 collinear starts. The list's distances and energies, per V, are from rougher runs with fewer k-points, on the structure relaxed from parallel spins. With the two compared states relaxed and with the full k-points, this state lies 110 meV per V below parallel spins. The list leaves out further states, from −27 up."]}}